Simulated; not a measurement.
{"formula": "PbBi2Te4", "space_group": "R-3m", "property": "lattice thermal conductivity", "of": {"temperature_K": 300}, "method": {"name": "the phonons' Boltzmann equation with three-phonon, four-phonon and isotope scattering, and wave-like tunnelling between branches, on forces from r²SCAN+rVV10", "program": "The DFT code, phono3py 4.13 and FourPhonon 1.3, with our own scripts for the force constants", "known_error": "In our test of r²SCAN+rVV10 near 300 K on 14 crystals of layers or chains, and none of molecules, it was typically a factor of 1.4 from the measured value, and mostly too high."}, "notes": ["The crystal is taken as perfectly ordered, and any mixing of its elements on one kind of site, as in a solid solution, would usually lower the conductivity, and greatly if their masses differ widely.", "The conductivity is a mean over directions, for the perfect lattice as it is at 0 K, whether or not that survives to this temperature.", "The force constants were fitted to the forces in 114 randomly displaced supercells, with Born charges found by perturbation theory with r²SCAN.", "Across weak bonds the value is the least sure: in three layered crystals, other random supercells moved it by 11 to 24%, and the ratio of the best direction to the worst by up to 37%.", "The strongest bonds set the cubic forces' share, which says little of a loosely held atom.", "The carriers' medians are weighted by the heat that each mode carries, and that of the free path needn't be the product of the other two. These medians follow whichever modes still carry the heat, so more scattering can raise them.", "The carriers' speed along a direction is only its part that way, and the figures that name no direction are of the mean.", "Branches are counted from the lowest at each wavevector.", "The phonons' mesh has 1,521 wavevectors, and a listed mode's share of the heat is that of all its equivalent wavevectors together. The modes nearest Γ also stand for the longer waves that the mesh misses, so their shares, and those of the lowest frequencies, depend on the mesh.", "Tunnelling between branches is in the conductivity, and is left out of the shares of the heat and of the medians.", "An element's sites are numbered in the order in which the structure lists them.", "Wavevectors q are in the reciprocal axes of the conventional cell.", "The vibrations are calculated without spin–orbit coupling, which can shift them with such heavy atoms.", "The remaining notes are on the crystal's structure and ground state.", "The ground state's two gaps alone don't show whether spin–orbit coupling has inverted the bands.", "Without spin–orbit coupling, the gap in r²SCAN+rVV10 of a compound of Pb, Bi or Po can be far wider than the real one, as it is in PbTe and Bi₂Te₃.", "With spin–orbit coupling a gap in r²SCAN+rVV10 is usually too narrow, unless the bands are inverted, so it needn't be nearer the real one than the gap without."], "caution": "Some of these results are doubtful; see the notes after them.", "values": {"conductivity_W_per_m_K": 1.3, "conductivity_by_axis_W_per_m_K": {"a": 1.5, "b": 1.5, "c": 0.74}, "isotopically_pure_conductivity_W_per_m_K": 1.3, "conductivity_in_100_nm_grains_W_per_m_K": 0.96, "conductivity_by_axis_within_one_100_nm_grain_W_per_m_K": {"a": 1.2, "b": 1.2, "c": 0.48}, "frequency_below_which_heat_is_carried_in_100_nm_grains_cm-1": {"50%": 32, "90%": 90}, "percent_of_heat_by_the_lowest_three_branches_in_100_nm_grains": 60, "lattice_thermal_diffusivity_mm2_per_s": 1.1, "isochoric_heat_capacity_MJ_per_m3_K": 1.18, "heat_carriers": {"median_free_path_nm": 20, "median_speed_km_per_s": 1.2, "median_lifetime_ps": 18, "percent_of_heat_capacity_that_carries_half_the_heat": 1.8}, "heat_carriers_along_the_best_direction": {"median_speed_km_per_s": 0.89, "median_lifetime_ps": 14, "percent_of_heat_capacity_that_carries_half_the_heat": 1.4}, "heat_carriers_along_the_worst_direction": {"median_speed_km_per_s": 0.78, "median_lifetime_ps": 32, "percent_of_heat_capacity_that_carries_half_the_heat": 0.25}, "frequency_below_which_heat_is_carried_cm-1": {"50%": 25, "90%": 80}, "percent_of_heat_by_frequency_cm-1": {"0 to 20": 40, "20 to 40": 33, "40 to 60": 13, "60 to 80": 4, "80 to 100": 5, "100 to 120": 4, "over 120": 2}, "percent_of_heat_by_branch": {"1": 28, "2": 20, "3": 22, "4": 5, "5": 5, "6": 4, "7 to 21": 17}, "modes_that_carry_the_most_heat": [{"branch": 3, "at": "q = (0, 1/13, 1/3)", "equivalent_wavevectors": 6, "frequency_cm-1": 18, "speed_km_per_s": 2.5, "lifetime_ps": 61, "percent_of_heat": 4.3}, {"branch": 3, "at": "q = (0, 0, 1/3)", "equivalent_wavevectors": 2, "frequency_cm-1": 6, "speed_km_per_s": 2.3, "lifetime_ps": 500, "percent_of_heat": 3.6}, {"branch": 3, "at": "q = (1/13, 0, 0)", "equivalent_wavevectors": 6, "frequency_cm-1": 19, "speed_km_per_s": 2.7, "lifetime_ps": 31, "percent_of_heat": 2.9}, {"branch": 2, "at": "q = (1/13, 0, 1/3)", "equivalent_wavevectors": 6, "frequency_cm-1": 9, "speed_km_per_s": 1.5, "lifetime_ps": 96, "percent_of_heat": 2.4}, {"branch": 1, "at": "q = (1/13, 0, 0)", "equivalent_wavevectors": 6, "frequency_cm-1": 11, "speed_km_per_s": 1.9, "lifetime_ps": 45, "percent_of_heat": 2.1}, {"branch": 1, "at": "q = (1/13, 0, 1/3)", "equivalent_wavevectors": 6, "frequency_cm-1": 9, "speed_km_per_s": 1.5, "lifetime_ps": 83, "percent_of_heat": 2.1}, {"branch": 2, "at": "q = (1/13, 0, 0)", "equivalent_wavevectors": 6, "frequency_cm-1": 11, "speed_km_per_s": 1.8, "lifetime_ps": 40, "percent_of_heat": 1.7}, {"branch": 1, "at": "q = (1/13, 1/13, 1/3)", "equivalent_wavevectors": 12, "frequency_cm-1": 14, "speed_km_per_s": 1.3, "lifetime_ps": 56, "percent_of_heat": 1.5}], "heat_capacity_weighted_anharmonic_linewidth_percent_of_frequency": 2.5, "cubic_forces_at_classical_thermal_displacements_percent_of_harmonic": 23, "four_phonon_percent_of_heat_carrying_phonons_scattering": 10, "tunnelling_percent_of_conductivity": 12}, "structure": {"cell": {"a": 4.445, "c": 42.489}, "sites": [["Pb", "3a", 0, 0, 0], ["Bi", "6c", 0, 0, 0.4267], ["Te", "6c", 0, 0, 0.1329], ["Te", "6c", 0, 0, 0.2876]], "relaxed_in": "r²SCAN+rVV10", "starting_structure": "a calculated one from the Materials Project"}, "ground_state": {"method": "r²SCAN+rVV10", "program": "dft", "energy_above_hull_meV_per_atom": 0, "magnetic_order": "none"}, "notes_on_the_results": {"notes": ["The conductivity would be 11% higher without four-phonon scattering, and 1% lower in the relaxation-time approximation.", "Our own correction for the longest sound waves, which phono3py's mesh samples poorly, gives 6% of the conductivity.", "The grains' walls are taken to scatter every phonon. The conductivity in grains includes 0.14 W/(m K) of tunnelling, which was calculated again with the walls' scattering added to the modes' widths. The values by axis within one grain include tunnelling.", "Tunnelling isn't calculated again for the mean values without four-phonon scattering and with one isotope of each element, but is held at 0.15 W/(m K).", "By the fitted force constants, the lowest optical mode at Γ is 29 cm⁻¹, moving the atoms mostly perpendicular to c, with 70% of its kinetic energy on Bi and 30% on Te (24% on Te1); and the lowest mode of the waves that double the cell, at q = (0, 0, 3/2), is 14 cm⁻¹, moving the atoms mostly perpendicular to c, with 41% of its kinetic energy on Bi, 35% on Te (19% on Te2 and 17% on Te1) and 23% on Pb. Under 40 cm⁻¹ the fit can be off by tens of cm⁻¹, and can hide a weak instability. A mode can be low because its atoms are heavy, so these shares needn't show which atom is held most loosely.", "The fitted force constants give no imaginary phonon.", "Its harmonic spectrum, by frozen waves, isn't settled, since in the runs for the forces the crystal didn't keep the energy or the gap with which it relaxed. So its stability isn't known, and the same may have spoilt the numbers here.", "The remaining notes are on the crystal's structure and ground state.", "Learned potentials relaxed some other structures of this formula and put them higher, and DFT didn't calculate them, so one may still be lower."]}, "run_times": {"this_property": ["Drawing of randomly displaced supercells: 1 s on 4 vCPUs (AMD EPYC).", "r²SCAN+rVV10 single point, 105 runs: from 13 s (35 atoms, 4 k-points) to 94 s (35 atoms, 12 k-points) on 4 vCPUs, summing to 62 min.", "r²SCAN+rVV10 single point, 13 runs: from 6 s (28 atoms, 2×2×2 k-mesh) to 22 s (35 atoms, 8 k-points) on 16 vCPUs, summing to 2.5 min.", "r²SCAN DFPT permittivity and Born charges with their ground state (7 atoms, 169 k-points, 289-point k-mesh for the density and further k-points of its own for the field's response): 3.6 min on 4 vCPUs (Intel Xeon 6975P-C).", "phono3py and FourPhonon, phonon Boltzmann transport with three-phonon scattering and randomly sampled four-phonon processes, after a fit of force constants to given forces (7 atoms, 1,521 three-phonon q-points): 4.5 min on 16 vCPUs (AMD EPYC).", "Together these used 6.2 vCPU-hours."]}}